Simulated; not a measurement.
{"formula": "CePaS3", "space_group": "Pnma", "property": "magnetic ground state among collinear orders", "method": {"name": "r²SCAN", "program": "dft", "known_error": "On compounds of Ce, Yb and the actinides in our tests, it told rightly whether a magnet has a net moment or is an antiferromagnet in 29 of 41, and gave moments to 30 of 43 that have no magnetic order. Its competing phases and elements may have used any of our builds. Put on one zero, their energies agreed within 0.13 meV per atom in nine of ten, but about one magnetic run in fifty ended in another state."}, "notes": ["The moments are spins alone, and a site's is that within a sphere whose radius is about 0.4 of its atom's shortest bond.", "The values with spin–orbit coupling rest on a further run, with no atom moved and the spins started along c. All the others leave it out. A small change in Ce's spin doesn't show that the coupling matters little.", "Few compounds of Pa have been made, so a missing competing phase is likelier than usual.", "r²SCAN leaves the 4f electron of trivalent Ce at the Fermi level, which can make an insulator a metal. A partly filled 4f shell has several states in r²SCAN, and a calculation can end in one that is up to 0.1 eV per atom above the lowest.", "A partly filled 5f shell has several states in r²SCAN, and a calculation can end in one that is up to 0.1 eV per atom above the lowest, with another gap and another ranking of the magnetic orders.", "The moments on protactinium are the spins alone, without the orbital moment, which opposes the spin and is usually as large or larger. The real moments on protactinium, and their order, may be quite different, or they may vanish.", "r²SCAN puts the filled 5f levels of protactinium too high and the empty ones too low, which can close a gap.", "r²SCAN can give a metal moments that are too large, or that the real one lacks, and can choose the wrong order.", "The moment on Ce is the spin alone, without the orbital moment, which opposes the spin and is usually larger."], "caution": "Some of these results are doubtful; see the notes after them.", "structure": {"cell": {"a": 7.556, "b": 4.005, "c": 15.468}, "sites": [["Ce", "4c", 0.1048, 0.25, 0.2055], ["Pa", "4c", 0.2574, 0.25, 0.9591], ["S", "4c", 0.0102, 0.25, 0.4007], ["S", "4c", 0.1738, 0.25, 0.7808], ["S", "4c", 0.3771, 0.25, 0.5666]], "relaxed_in": "r²SCAN", "starting_structure": "a calculated one from the Alexandria database"}, "values": {"magnetic_order": "antiferromagnetic", "kind_of_order_is_decided_in_this_method": true, "net_moment_μB_per_formula_unit": 0.0, "site_moments_μB": {"Ce": [1.07, -1.07], "Pa": [1.1, -1.1]}, "with_spin_orbit": {"sizes_of_spin_moments_μB": {"Ce": 1.05, "Pa": 0.96}}, "without_it_on_the_same_k_points": {"sizes_of_spin_moments_μB": {"Ce": 1.08, "Pa": 1.11}}, "list_of_orders": [{"order": "the ground state's order (spins opposed in none of the Pa–Pa pairs at 3.95 Å, none at 4.35 Å, all at 7.49 Å and none of the Ce–Ce pairs at 6.86 Å)", "energy_meV_per_magnetic_atom": -28}, {"order": "spins opposed in none of the Pa–Pa pairs at 3.95 Å, all at 4.35 Å, none at 7.49 Å and all of the Ce–Ce pairs at 6.86 Å", "energy_meV_per_magnetic_atom": -26}, {"order": "spins opposed in none of the Pa–Pa pairs at 3.95 Å, none at 4.35 Å, none at 7.49 Å and all of the Ce–Ce pairs at 6.86 Å", "energy_meV_per_magnetic_atom": -23}, {"order": "Ce opposed to Pa", "energy_meV_per_magnetic_atom": -5.0}, {"order": "parallel spins", "energy_meV_per_magnetic_atom": 0}, {"order": "spins opposed in all of the Pa–Pa pairs at 3.95 Å, half at 4.35 Å, none at 7.49 Å and half of the Ce–Ce pairs at 6.86 Å", "energy_meV_per_magnetic_atom": 32}]}, "ground_state": {"method": "r²SCAN", "program": "dft", "energy_above_hull_meV_per_atom": 9}, "notes_on_the_results": {"notes": ["By their coarse meshes of k-points, the list's energies can be several meV off.", "Pa spins are parallel out to 7.27 Å, and opposed in all of the Pa–Pa pairs at 7.49 Å and in none at 7.56 Å. Ce spins are parallel out to 4.00 Å, and opposed in all of the Ce–Ce pairs at 4.02 Å and in all at 5.68 Å.", "This is the lowest state found from 56 collinear starts. The list's distances and energies, per Ce or Pa atom, are from rougher runs with fewer k-points, on the structure to which parallel spins first relaxed. With the two compared states relaxed and with the full k-points, this state lies 16.0 meV per Ce or Pa atom below parallel spins. The list leaves out further states, from −22 up.", "Parallel spins gain 15.4 meV per Ce or Pa atom by a distortion that changes the crystal's symmetry, to which an opposed start led. Much of that gain may come from another filling of the f orbitals, and not from the atoms' moves. No other order was obtained there."]}}